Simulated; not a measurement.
{"material": "ZrO2 with C on 3.12% of the cation sites, stress-free", "series": ["ZrO2 with 1 X on cation sites, in a cell of 32 formula units, stress-free: the element X changes", "Fluorite oxides with 1 C on cation sites, in a cell of 32 formula units, stress-free: the host changes", "ZrO2 with n C on cation sites, in a cell of 32 formula units, stress-free: the number n changes"], "method": "Plane-wave PAW DFT in our DFT code, with static nuclei, in a neutral periodic cell of 32 formula units, Zr31CO64. Structures were searched with the learned potential PET-MAD, which also proposed the steps, and relaxed on r²SCAN+rVV10's forces at the k-point (¼, ¼, ¼). Values in r²SCAN, PBEsol and LDA are each relaxed again in that functional, on its own lattice, and HSE06's are single points on the r²SCAN+rVV10 structures. Energies, gaps and charges are taken on four k-points that include Γ, after a search for lower electronic states, which also tries spin in the main method, and in the others if the gap is narrow. A gap is between the last filled and the first empty level there, a defect's included. The smooth cutoff is centred at 570 eV, or 510 eV in HSE06. The cell's edges are free and its angles held, but for the monoclinic phase's own. The polar phase's long axis is a, its polar and spacer layers alternate along b, and its polar axis is c. Space groups are those of the pure oxides. Each phase was tested for a plateau by relaxing its atoms further, towards 0.001 eV/Å, and then its cell if they moved, and any fall of over 0.5 meV per formula unit was kept. The cations are in one fixed quasi-random arrangement. Coordinations are Hoppe's effective ones, with their weighted bond lengths. The search for the tetragonal phase leans against forms in which Hf and Zr lose their eighth bond, and of two searches for a sevenfold phase, one that keeps it whole is preferred to one that half collapses. Two cells' levels are lined up by the mean electrostatic potential at their O atoms. There is no vibrational, surface or interface energy.", "known_errors": ["The checks against measurements give mean differences, for r²SCAN+rVV10 unless another method is named. Our marks were set beforehand. A value's is in brackets, and changes between compositions or stresses have to be within 50% of their size, with 80% going the right way.", "The polar phase's lattice constants, against measured ones of HfO2 with Ce, Y or Zr and of ZrO2: 0.6% off on 16 values (mark 1%). This met our marks.", "The HSE06 gap, against a film of Hf0.5Zr0.5O2: 6% too high on 1 value (mark 10%). This met our marks.", "The tetragonal phase's energy over the monoclinic's at 0 K, against the heats of that change in hot HfO2 and ZrO2: 28% too high on 2 values (mark 30%); the change is 98% off. This missed our marks.", "Whether the dopants with which one lab found a high remanent polarisation (Y, La, Sr, Ba, Nd, Sm and Er) favour polar over monoclinic HfO2, at 6.25%, more than those with a low one (Al, Ga, In, Mg, Co and Ni): 42 of 42 pairs go the right way. This met our marks. The order within either group wasn't tested.", "Which way HfO2's phases move with more Y, Sr, Ba, Mg or Ce, against experiment: 5 of 6 go the right way. This met our marks. The wrong one is Mg's.", "Other dopants weren't checked, nor the effects of vacancies or strain.", "VASP's r²SCAN+rVV10 differs by 6% on 23 energies (of 36 meV per formula unit on average).", "In undoped crystals, on 33 energies (of 47 meV per formula unit on average), the differences from the RPA are 6% for r²SCAN+rVV10, 33% for r²SCAN, 13% for PBEsol, 35% for LDA and 50% for HSE06.", "A doped cell's stress-free phases are searched twice, the second time harder. So a lower form may remain.", "Another quasi-random arrangement of the dopants changed 84 energies between phases by 24% on average, and 28 meV per formula unit at most."], "energy_over_the_polar_phase_meV_per_formula_unit": {"monoclinic (P2₁/c)": {"r²SCAN+rVV10": -35.7, "r²SCAN": -52.4, "PBEsol": -54.0, "LDA": -40.5, "HSE06": -66.9, "methods_agree_on_the_sign": "yes"}, "antipolar orthorhombic (Pbca)": {"r²SCAN+rVV10": -9.7, "r²SCAN": -6.5, "PBEsol": -7.8, "LDA": -9.3, "HSE06": -4.4, "methods_agree_on_the_sign": "yes"}, "tetragonal (P4₂/nmc)": {"r²SCAN+rVV10": 22.4, "r²SCAN": 26.8, "PBEsol": 24.0, "LDA": 8.5, "HSE06": 28.3, "methods_agree_on_the_sign": "yes"}}, "lowest_of_these": {"r²SCAN+rVV10": "monoclinic", "r²SCAN": "monoclinic", "PBEsol": "monoclinic", "LDA": "monoclinic", "HSE06": "monoclinic"}, "changes": {"from": "ZrO2, stress-free", "the monoclinic (P2₁/c) phase's energy over the polar phase's, in meV per formula unit": {"r²SCAN+rVV10": -1.5, "r²SCAN": -2.0, "PBEsol": -1.3, "LDA": -1.0, "HSE06": -4.2, "methods_agree_on_the_sign": "too close to tell"}, "the antipolar orthorhombic (Pbca) phase's energy over the polar phase's, in meV per formula unit": {"r²SCAN+rVV10": 4.1, "r²SCAN": 3.5, "PBEsol": 3.4, "LDA": 3.9, "HSE06": 3.0, "methods_agree_on_the_sign": "yes"}, "the tetragonal (P4₂/nmc) phase's energy over the polar phase's, in meV per formula unit": {"r²SCAN+rVV10": -4.4, "r²SCAN": -3.6, "PBEsol": -2.0, "LDA": -1.6, "HSE06": -3.4, "methods_agree_on_the_sign": "too close to tell"}, "the polar phase's gap, in eV": {"r²SCAN+rVV10": -0.29, "r²SCAN": -0.26, "PBEsol": -0.28, "LDA": -0.35, "HSE06": -0.29, "methods_agree_on_the_sign": "yes"}, "the polar phase's last filled and first empty levels, in eV": {"HSE06": [0.13, -0.15]}}, "phases": {"polar orthorhombic (Pca2₁)": {"search": "PET-MAD relaxed 51 starts, of which 51 kept this phase, and r²SCAN+rVV10 refined 2.", "r²SCAN+rVV10": {"a_b_c_A": [5.269, 5.066, 5.085], "volume_per_cation_site_A3": 33.94, "by_element": {"C": {"coordination": 3.0, "bond_A": 1.288, "bader_charge_e": 2.36}, "Zr": {"coordination": 6.7, "bond_A": 2.143, "bader_charge_e": 2.69}, "O": {"coordination": 3.2, "bond_A": 2.1, "bader_charge_e": -1.34}}, "mean_anion_shifts_from_fluorite_A": {"tetragonal_along_a": 0.352, "polar_along_c": 0.273, "antipolar_along_c": 0.275}, "rms_shift_from_the_pure_phase_A": 0.17}, "r²SCAN": {"a_b_c_A": [5.286, 5.078, 5.099]}, "PBEsol": {"a_b_c_A": [5.255, 5.057, 5.073]}, "LDA": {"a_b_c_A": [5.21, 5.021, 5.034]}, "gap_eV": {"r²SCAN+rVV10": 4.11, "r²SCAN": 4.14, "PBEsol": 3.59, "LDA": 3.55, "HSE06": 5.23}}, "monoclinic (P2₁/c)": {"search": "PET-MAD relaxed 51 starts, of which 51 kept this phase, and r²SCAN+rVV10 refined 2.", "r²SCAN+rVV10": {"a_b_c_A": [5.317, 5.151, 5.206], "angles_deg": [90.0, 90.0, 99.3], "volume_per_cation_site_A3": 35.17, "by_element": {"C": {"coordination": 3.0, "bond_A": 1.284, "bader_charge_e": 2.39}, "Zr": {"coordination": 6.7, "bond_A": 2.14, "bader_charge_e": 2.68}, "O": {"coordination": 3.3, "bond_A": 2.098, "bader_charge_e": -1.34}}}, "r²SCAN": {"a_b_c_A": [5.342, 5.171, 5.206], "angles_deg": [90.0, 90.0, 99.5]}, "PBEsol": {"a_b_c_A": [5.314, 5.148, 5.189], "angles_deg": [90.0, 90.0, 99.7]}, "LDA": {"a_b_c_A": [5.263, 5.106, 5.158], "angles_deg": [90.0, 90.0, 99.7]}, "gap_eV": {"r²SCAN+rVV10": 4.12, "r²SCAN": 4.15, "PBEsol": 3.6, "LDA": 3.58, "HSE06": 5.2}, "last_filled_and_first_empty_levels'_shifts_from_the_polar_phase_eV": {"HSE06": [0.03, -0.01]}}, "antipolar orthorhombic (Pbca)": {"search": "PET-MAD relaxed 51 starts, of which 51 kept this phase, and r²SCAN+rVV10 refined 2.", "r²SCAN+rVV10": {"a_b_c_A": [5.257, 5.042, 5.089], "volume_per_cation_site_A3": 33.72, "by_element": {"C": {"coordination": 3.0, "bond_A": 1.289, "bader_charge_e": 2.36}, "Zr": {"coordination": 6.7, "bond_A": 2.146, "bader_charge_e": 2.69}, "O": {"coordination": 3.3, "bond_A": 2.103, "bader_charge_e": -1.34}}}, "r²SCAN": {"a_b_c_A": [5.267, 5.055, 5.103]}, "PBEsol": {"a_b_c_A": [5.245, 5.032, 5.077]}, "LDA": {"a_b_c_A": [5.207, 4.996, 5.037]}, "gap_eV": {"r²SCAN+rVV10": 3.99, "r²SCAN": 4.02, "PBEsol": 3.49, "LDA": 3.46, "HSE06": 5.11}, "last_filled_and_first_empty_levels'_shifts_from_the_polar_phase_eV": {"HSE06": [0.01, -0.11]}}, "tetragonal (P4₂/nmc)": {"search": "PET-MAD relaxed 67 starts, of which 65 kept this phase, and r²SCAN+rVV10 refined 2.", "r²SCAN+rVV10": {"a_b_c_A": [5.192, 5.085, 5.085], "volume_per_cation_site_A3": 33.57, "by_element": {"C": {"coordination": 3.0, "bond_A": 1.296, "bader_charge_e": 2.36}, "Zr": {"coordination": 6.6, "bond_A": 2.148, "bader_charge_e": 2.7}, "O": {"coordination": 3.2, "bond_A": 2.109, "bader_charge_e": -1.34}}, "rms_shift_from_the_pure_phase_A": 0.21, "share_of_Hf_and_Zr_with_eight_bonds_of_those_that_vacancies_allow": 0.9}, "r²SCAN": {"a_b_c_A": [5.219, 5.097, 5.097]}, "PBEsol": {"a_b_c_A": [5.17, 5.074, 5.074]}, "LDA": {"a_b_c_A": [5.099, 5.037, 5.037]}, "gap_eV": {"r²SCAN+rVV10": 4.48, "r²SCAN": 4.48, "PBEsol": 3.91, "LDA": 3.86, "HSE06": 5.61}, "last_filled_and_first_empty_levels'_shifts_from_the_polar_phase_eV": {"HSE06": [-0.11, 0.26]}}, "non-polar orthorhombic (Pbcn)": {"search": "PET-MAD relaxed 27 starts, of which 0 kept this phase, and r²SCAN+rVV10 refined 2.", "not_found": "In r²SCAN+rVV10 it relaxed to a structure nearer to the tetragonal phase. It ended 0.20 Å rms from the pure tetragonal phase, with 0 atoms over 0.7 Å from its sites, and 7% of the way to the monoclinic phase. That end lies at +61.5 meV per formula unit from the polar phase."}}, "r²SCAN+rVV10_structure_of_the_polar_phase": {"cell_A": [[10.538, 0.0, 0.0], [0.0, 10.133, 0.0], [0.0, 0.0, 10.17]], "fractional_positions": {"C": "0.0549 0.8965 0.0112", "Zr": "0.0129 0.0144 0.4968; 0.9823 0.2377 0.2390; 0.9829 0.2411 0.7562; 0.0157 0.5139 0.0016; 0.0107 0.5044 0.5037; 0.9791 0.7379 0.2586; 0.9885 0.7444 0.7433; 0.2356 0.0194 0.2433; 0.2305 0.0228 0.7463; 0.2589 0.2427 0.9977; 0.2647 0.2455 0.4964; 0.2308 0.5088 0.2522; 0.2333 0.5104 0.7499; 0.2746 0.7325 0.0038; 0.2610 0.7480 0.4995; 0.5133 0.0135 0.9980; 0.5163 0.0141 0.4991; 0.4834 0.2470 0.2472; 0.4835 0.2465 0.7494; 0.5168 0.5083 0.9973; 0.5134 0.5125 0.5016; 0.4824 0.7480 0.2528; 0.4825 0.7471 0.7481; 0.7350 0.0169 0.2445; 0.7350 0.0171 0.7489; 0.7659 0.2413 0.0002; 0.7666 0.2468 0.4980; 0.7329 0.5100 0.2511; 0.7359 0.5143 0.7528; 0.7589 0.7478 0.0091; 0.7616 0.7484 0.5026", "O": "0.1377 0.1529 0.1298; 0.1142 0.1446 0.3720; 0.1325 0.1457 0.6170; 0.1296 0.1635 0.8628; 0.0649 0.4139 0.1783; 0.1815 0.4122 0.4318; 0.0662 0.4136 0.6829; 0.1856 0.4220 0.9347; 0.1334 0.6502 0.1300; 0.1091 0.6412 0.3799; 0.1327 0.6478 0.6268; 0.1182 0.6547 0.8772; 0.0583 0.9045 0.1379; 0.1716 0.9044 0.4079; 0.0689 0.9134 0.6763; 0.1620 0.9135 0.9491; 0.3829 0.1109 0.1228; 0.3642 0.1097 0.3720; 0.3811 0.1107 0.6239; 0.3650 0.1041 0.8753; 0.3169 0.3458 0.1828; 0.4331 0.3443 0.4306; 0.3157 0.3447 0.6780; 0.4321 0.3415 0.9295; 0.3841 0.6097 0.1255; 0.3607 0.6129 0.3760; 0.3822 0.6125 0.6250; 0.3694 0.6057 0.8744; 0.3154 0.8461 0.1758; 0.4284 0.8476 0.4302; 0.3126 0.8472 0.6803; 0.4249 0.8454 0.9275; 0.6268 0.1500 0.1226; 0.6159 0.1486 0.3730; 0.6324 0.1510 0.6240; 0.6103 0.1459 0.8742; 0.5655 0.4149 0.1794; 0.6809 0.4144 0.4295; 0.5656 0.4162 0.6825; 0.6835 0.4158 0.9289; 0.6328 0.6476 0.1270; 0.6116 0.6497 0.3782; 0.6340 0.6482 0.6279; 0.6136 0.6514 0.8779; 0.5662 0.9120 0.1771; 0.6815 0.9150 0.4322; 0.5655 0.9143 0.6791; 0.6875 0.9149 0.9319; 0.8709 0.1135 0.1270; 0.8666 0.1075 0.3745; 0.8831 0.1109 0.6220; 0.8535 0.1258 0.8643; 0.8169 0.3494 0.1771; 0.9321 0.3428 0.4237; 0.8177 0.3519 0.6719; 0.9313 0.3525 0.9272; 0.8836 0.6114 0.1283; 0.8615 0.6108 0.3777; 0.8843 0.6124 0.6265; 0.8664 0.6276 0.8784; 0.8142 0.8409 0.1881; 0.9303 0.8435 0.4309; 0.8197 0.8463 0.6856; 0.9572 0.8585 0.9486"}}, "run_times": ["one phase's search with PET-MAD, and its r²SCAN+rVV10 relaxations in our DFT code, 10 runs (96 atoms): 184 to 626 s each on 8 vCPUs (AMD EPYC).", "tighter r²SCAN+rVV10 relaxations of the phases in our DFT code, 4 runs (96 atoms): 47 to 254 s each on 8 vCPUs (AMD EPYC, Intel Xeon).", "r²SCAN+rVV10 single points in our DFT code, with a search for lower electronic states and Bader charges (96 atoms): 1,059 s on 16 vCPUs (AMD EPYC).", "the phases, bands and saddle relaxed again in r²SCAN, in our DFT code, with steps from PET-MAD (96 atoms): 1,625 s on 8 vCPUs (AMD EPYC).", "tighter r²SCAN relaxations of the phases in our DFT code (96 atoms): 464 s on 8 vCPUs (Intel Xeon).", "r²SCAN single points in our DFT code, with a search for lower electronic states (96 atoms): 357 s on 16 vCPUs (AMD EPYC).", "the phases, bands and saddle relaxed again in PBEsol, in our DFT code, with steps from PET-MAD (96 atoms): 1,371 s on 8 vCPUs (AMD EPYC).", "tighter PBEsol relaxations of the phases in our DFT code (96 atoms): 106 s on 8 vCPUs (AMD EPYC).", "PBEsol single points in our DFT code, with a search for lower electronic states (96 atoms): 111 s on 16 vCPUs (AMD EPYC).", "the phases, bands and saddle relaxed again in LDA, in our DFT code, with steps from PET-MAD (96 atoms): 4,603 s on 8 vCPUs (AMD EPYC).", "tighter LDA relaxations of the phases in our DFT code (96 atoms): 120 s on 8 vCPUs (AMD EPYC).", "LDA single points in our DFT code, with a search for lower electronic states (96 atoms): 86 s on 16 vCPUs (Intel Xeon).", "HSE06 single points in our DFT code, with a search for lower electronic states (96 atoms): 53 s on one H200.", "HSE06 single points in our DFT code, with a search for lower electronic states (96 atoms): 12 s on one H100."]}